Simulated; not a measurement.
{"formula": "Rb3PuF6", "space_group": "P2_1/c", "property": "relaxed structure and formation energy", "method": {"name": "r²SCAN+U (U = 1 eV on Pu)", "program": "dft", "known_error": "On 18 oxides and halides of Np and Pu in our tests, each left out of the fit of its elements' energies, it missed measured formation enthalpies by 0.04 eV per atom on average, but, partly against estimated enthalpies, it put some halides 0.05 to 0.27 too low."}, "notes": ["A learned potential took the relaxation's first steps, and DFT finished it. No distortion of lower symmetry was looked for, except any that an order of spins or orbitals brings, so the crystal may be unstable against one.", "The values with spin–orbit coupling rest on a further run, with no atom moved and the spins started along c. All the others leave it out.", "The hull is built from a list of measured and predicted phases of these elements, in the same method. Most of those were relaxed by a learned potential and then loosely by DFT, which in a few left the potential's cell as it was.", "The energies of the metals with a U, and of O₂, F₂ and Cl₂, each have a shift that is fitted to measured formation enthalpies.", "The density takes Pu's mass number as 244.", "A label such as Rb1 counts that element's sites, in the structure's order.", "The formation energy is relative to bcc Rb, Pu's fitted energy and F₂'s fitted energy.", "The moments on plutonium are the spins alone, without the orbital moment, which opposes the spin and is usually as large or larger. The real moments on plutonium, and their order, may be quite different, or they may vanish. With five 5f electrons plutonium's real moment is about 1 μB at most, and with six it is zero, so a larger spin here doesn't mean a larger real moment.", "Plutonium has no stable isotope, so this crystal is radioactive.", "The formation energy isn't corrected for spin–orbit coupling.", "In our tests on NpO₂ and PuO₂, the gap in r²SCAN+U was 0.9 to 1.4 eV too narrow (against the measured gaps in McCleskey et al., J. Appl. Phys. 113, 013515, 2013).", "With spin–orbit coupling a gap in r²SCAN+U is usually too narrow, so it needn't be nearer the real one than the gap without.", "r²SCAN+U can choose the wrong magnetic order, or give one to a crystal that really has none."], "caution": "Some of these results are doubtful; see the notes after them.", "values": {"formation_energy_eV_per_atom": -3.418, "energy_above_hull_meV_per_atom": 32, "band_gap_eV": 2.31, "gap_is_direct": true, "least_direct_gap_eV": 2.31, "density_g_per_cm3": 4.66, "volume_Å3_per_atom": 21.9, "magnetic_order": "ferromagnetic", "kind_of_order_is_decided_in_this_method": false, "net_moment_μB_per_formula_unit": 5.0, "band_gap_with_spin_orbit_eV": 1.97, "dimensions_of_bonding": 3, "is_polar": false, "nearest_neighbours_Å": {"Pu–F": 2.28, "Rb–F": 2.73}, "neighbours": {"Rb1": "6 F (2 at 2.73 and 4 at 2.79 Å) [RbF₆ octahedron, angles 84 to 96°]", "Rb2": "8 F (6 at 2.78 to 3.04 and 2 at 3.48 to 3.62 Å) [1 more F at 4.11 Å]", "Pu": "6 F (2 at 2.28, 2 at 2.29 and 2 at 2.32 Å) [PuF₆ octahedron, angles 86 to 94°]", "F1": "1 Pu at 2.28 Å and 4 Rb (3 at 2.73 to 3.04 and 1 at 3.48 Å)", "F2": "1 Pu at 2.29 Å and 4 Rb (3 at 2.79 to 2.99 and 1 at 3.62 Å)", "F3": "1 Pu at 2.32 Å and 3 Rb (1 at 2.78, 1 at 2.79 and 1 at 2.83 Å)"}, "shortest_distances_of_other_pairs_Å": {"Rb–Rb": 3.89, "Rb–Pu": 3.92}, "lowest_mixture_of_other_formulas": [{"formula": "Rb2PuF5", "space_group": "Pnma", "share_of_atoms": 0.8, "formation_energy_eV_per_atom": -3.592, "structure_is_from": "Alexandria"}, {"formula": "RbF", "space_group": "Fm-3m", "share_of_atoms": 0.2, "formation_energy_eV_per_atom": -2.881, "structure_is_from": "the Materials Project"}], "energy_above_that_mixture_meV_per_atom": 32}, "structure": {"cell": {"a": 6.673, "b": 6.918, "c": 11.541, "beta": 124.71}, "sites": [["Rb", "2a", 0, 0, 0], ["Rb", "4e", 0.2256, 0.0527, 0.7477], ["Pu", "2d", 0.5, 0, 0.5], ["F", "4e", 0.1728, 0.1854, 0.4406], ["F", "4e", 0.2485, 0.7367, 0.4252], ["F", "4e", 0.4002, 0.0651, 0.2756]], "relaxed_in": "r²SCAN+U (U = 1 eV on Pu)", "before_relaxation": {"source": "a calculated one from the Alexandria database", "space_group": "P2_1/c", "cell": {"a": 6.755, "b": 6.984, "c": 11.729, "beta": 124.76}, "sites": [["Rb", "2a", 0, 0, 0], ["Rb", "4e", 0.2286, 0.049, 0.7483], ["Pu", "2d", 0.5, 0, 0.5], ["F", "4e", 0.1752, 0.1861, 0.4408], ["F", "4e", 0.2513, 0.7374, 0.4272], ["F", "4e", 0.3993, 0.0637, 0.2791]]}}, "notes_on_the_results": {"notes": ["The lowest orders that were compared lie within 1 meV per magnetic atom of each other, so in this method the crystal would order only below about 10 K, if at all, unless other pairs of spins couple more strongly.", "Learned potentials relaxed some other structures of this formula and put them higher, and DFT didn't calculate them. The nearest is in space group Fm-3m, and is estimated to lie about 85 meV per atom higher.", "The relaxed crystal is itself among the listed phases, one from Alexandria.", "The magnetic order is undecided, since the lowest states are too close to rank with confidence.", "Occupations of the f shells' natural orbitals, out of 1 for each spin, with U = 1 eV on Pu: Pu, majority 1.00, 0.99 × 4, 0.06 × 2 and minority 0.05, 0.04 × 2, 0.02 × 3, 0.00. These 5f orbitals are found without spin–orbit coupling, which would mix them, so the real states are combinations of them.", "The electrons with a U may settle in several states, and this is the lowest that a search found in this cell.", "The band gap is direct, at a point near k = (0.12, 0, −0.05). Both edges of the gap belong to the majority spin. The valence bands are as high at Γ, to within 0.01 eV. The conduction bands are as low at the zone-boundary point k = (0.5, 0, 0), to within 0.01 eV. Here k is in the reciprocal axes of the conventional cell."]}, "run_times": {"relaxation_and_ground_state": ["The learned potential PET-OMat, first guess at the structure, which DFT may not use (20 atoms): 9 s on 4 vCPUs (Intel Xeon).", "r²SCAN+U single point, 6 runs (20 atoms, spin-polarised): from 34 s (12 k-points, light settings) to 6.2 min (24 k-points) on 4 vCPUs, summing to 11 min.", "r²SCAN+U single point, 11 runs (spin-polarised): from 9 s (20 atoms, 18 k-points, light settings) to 2.9 min (40 atoms, 50 k-points) on 16 vCPUs, summing to 9.6 min.", "r²SCAN+U search for the lowest filling of the orbitals, 2 runs (20 atoms, 8 k-points, spin-polarised, light settings): 26 s to 1.9 min each on 4 vCPUs (Intel Xeon).", "r²SCAN+U relaxation (20 atoms, 24 k-points, spin-polarised, 5 steps): 2.4 min on 16 vCPUs (Intel Xeon).", "r²SCAN+U single point with band energies, 3 runs (20 atoms, spin-polarised): from 37 s (18 k-points, bands at 19 k-points) to 2.0 min (100 k-points, bands at 65 k-points) on 16 vCPUs (Intel Xeon), summing to 4.2 min.", "r²SCAN+U+SOC single point with band energies, 2 runs (20 atoms, 18 k-points): 5.5 min (bands at 19 k-points) and 7.4 min (with a search for the band edges over many further k-points) on 16 vCPUs (Intel Xeon).", "Together these used 8.7 vCPU-hours."]}}